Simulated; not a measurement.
{"step": "BF* → B* + F*", "face": "Mo(321)", "about": "Part of a network of reactions for the thermal atomic layer deposition of Mo on itself. The slab was cut from the crystal at rev-vdW-DF2's lattice (a = 3.149 Å), and is 8.2 Å thick, with its lowest 45% of atoms held. It has narrow (110) terraces, between close-packed steps. In rev-vdW-DF2's tests of this slab with Cl, CO and an adatom, a finer k-mesh than the energies' moved an energy of adsorption by up to 0.02 eV (0.9%), a wider cell (where the site was the same) by 0.010 eV (0.5%), and more held layers by 0.007 eV (0.4%), where the percentages are of those energies' mean size.", "method": "Plane-wave PAW DFT in our DFT code. rev-vdW-DF2 made the structures and vibrations, from starts that learned potentials proposed, and r²SCAN+rVV10, optB88-vdW and RPBE are single points on those structures. optB88-vdW is close kin to rev-vdW-DF2, so their agreement shows little, and RPBE has no dispersion, so it binds large fragments too weakly. A star marks what is adsorbed. Each fragment is alone in its cell on a clean face, where a film that grows is crowded and rough. Energies are electronic, with no zero-point energy unless they say so. The slab is Mo66, with its lowest 30 atoms held, in a cell of 1.11 nm² by 22.5 Å, with a dipole correction. Its k-mesh is 2×2 shifted for structures and 3×3 for energies, which are extrapolated from a Gaussian smearing of 0.2 eV. Each energy had a search for lower electronic states. rev-vdW-DF2's also tested for a magnet, and the other methods have spin only where it found one. Wavenumbers are with the slab held still, so by the reduced mass the stretch of a bond to one of its atoms is too low, by up to about half where that atom is much the lighter. Reactants and products are each at their lowest found, and apart, from runs that aren't among those timed here. Atoms count as bonded within 1.22 times the sum of their covalent radii plus 0.1 Å, and hollows of different stacking aren't told apart.", "search": "The learned potential PET-MAD began 18 scans and 40 guesses with the bonds half made, and refined the lowest, which it also tried at 24 other places. Another learned potential climbed from 32 copies of the lowest tops. DFT tried 1 of the lowest paths, and a lower one may exist. Moves between sites and conformers are taken to be faster than the step. One calculator jumped between all these structures, which is the likely cause of any warning on its trajectory's energy.", "known_errors": ["Against 15 barriers of small molecules on Ru, Rh, Ir and NiAl, derived from measurements (three are those of functionals that match molecular beams, one of them RPBE), the mean absolute error was 0.41 eV (46% of the mean size) in rev-vdW-DF2, 0.50 (55%) in r²SCAN+rVV10, 0.35 (39%) in optB88-vdW and 0.16 (18%) in RPBE. On average rev-vdW-DF2 put the 7 from the gas 0.56 eV (77%) too low, the 5 splittings on the surface 0.29 eV (31%) too low and the 3 recombinations 0.28 eV (22%) too high. In rev-vdW-DF2, 29 differences between them of over 0.2 eV (0.87 on average) were 58% off, and 86% had the right sign. So rev-vdW-DF2 missed our pass mark (0.2 eV and 25%, with differences under 50% off and 85% right in sign). RPBE met it. Trends between faces are barely tested. No measured case had a halogen, a precursor or a large ligand, or was on Mo or a silicide.", "A random 162 steps were searched again on PET-MAD alone, about three times as hard and from another seed. In rev-vdW-DF2 its top was over 0.1 eV lower (about 14% of a typical barrier) in 24, and that much higher in 11. Only 10 of the lower ones were converged saddles that lead to the products, and those were at most 0.5 eV lower.", "As a test of the program alone, VASP made r²SCAN+rVV10 single points on the same structures for 1099 steps of smaller fragments without spin. Its barriers differed from our DFT code's by a mean 0.004 eV (0.6% of their mean size), and by at most 0.03."], "outcome": "The top is a saddle that was converged on DFT's forces, with a negative curvature along its mode. DFT relaxations from its two sides gave the structures before and after it. Those could stop at 0.05 eV/Å, so either may be a shelf and no true minimum.", "top_above_the_reactants_eV": {"rev-vdW-DF2": 0.63, "r²SCAN+rVV10": 0.58, "optB88-vdW": 0.63, "RPBE": 0.69, "range": "0.11 eV, 17% of their mean size (0.05 eV without RPBE)"}, "reaction_energy_eV": {"rev-vdW-DF2": -0.46, "r²SCAN+rVV10": -0.65, "optB88-vdW": -0.48, "RPBE": -0.44, "range": "0.21 eV, 41% of their mean size (0.19 eV without RPBE)", "signs": "agree"}, "rates": {"about": "By transition-state theory, at kT/h over the highest in free energy of the top and the two sides, with no tunnelling, diffusion or count of equivalent paths. Where two fragments meet, a constant is per site, and is to be multiplied by both coverages. The adsorbate's atoms vibrate harmonically on a rigid slab, with imaginary modes and those under 50 cm⁻¹ raised to that, which understates the entropy of what is loosely bound.", "°C": [200, 300, 400], "forward": {"rev-vdW-DF2_zero_point_change_to_the_top_eV": -0.03, "rev-vdW-DF2_prefactor_over_the_top_at_300_°C_per_s": "2.3e+12", "log10_rate_constant_per_s": {"rev-vdW-DF2": [5.9, 7.0, 7.9], "r²SCAN+rVV10": [6.5, 7.6, 8.3], "optB88-vdW": [5.9, 7.0, 7.8], "RPBE": [5.4, 6.6, 7.5], "range": [1.1, 1.0, 0.8], "range_without_RPBE": [0.6, 0.6, 0.5]}}, "backward": {"rev-vdW-DF2_zero_point_change_to_the_top_eV": -0.02, "rev-vdW-DF2_prefactor_over_the_top_at_300_°C_per_s": "6.9e+12", "log10_rate_constant_per_s": {"rev-vdW-DF2": [1.3, 3.4, 4.8], "r²SCAN+rVV10": [0.0, 2.2, 3.8], "optB88-vdW": [1.2, 3.3, 4.7], "RPBE": [1.0, 3.1, 4.6], "range": [1.3, 1.2, 1.0], "range_without_RPBE": [1.3, 1.2, 1.0]}}}, "in_rev-vdW-DF2": {"apart": {"BF*": "B to 4 Mo", "B*": "B to 4 Mo", "F*": "F to 2 Mo"}, "along_the_path": {"before": {"eV_against_the_top_on_the_structures_mesh": -0.65, "parting_B1–F2_Å": 1.36, "bonded": "B to 4 Mo"}, "top": {"eV_against_the_top_on_the_structures_mesh": 0.0, "parting_B1–F2_Å": 1.92, "bonded": "B to 5 Mo; F to 2 Mo"}, "after": {"eV_against_the_top_on_the_structures_mesh": -0.83, "parting_B1–F2_Å": 3.01, "bonded": "B to 4 Mo; F to 2 Mo"}}, "at_the_top": {"bonds_to_the_slab_Å": {"B1–Mo(s)": [2.13, 2.21, 2.39, 2.5, 2.81], "F2–Mo(s)": [2.15, 2.51]}, "own_bonds_Å": {"B1–F2": 1.92}, "bader_charge_e": -1.11, "bader_charges_e": {"B1": -0.39, "F2": -0.72}, "work_function_eV": {"clean": 4.45, "with_it": 4.63}, "d_band_centre_of_the_bonded_atoms_when_clean_eV": -0.2, "largest_move_of_a_slab_atom_Å": 0.17, "wavenumbers_cm-1": "284i 115 269 329 405 508", "structure_Å": "B1 0.00 0.00 0.17; F2 -1.11 -0.73 1.54; Mo(s) -1.15 0.35 -1.59; Mo(s) 0.94 -1.55 -1.40; Mo(s) -0.14 2.68 -0.67; Mo(s) 1.86 0.86 -0.68; Mo(s) -1.02 -2.28 0.05; Mo(s) -3.10 -0.40 0.04"}}, "run_times": ["a search for a fragment's poses with the learned potential PET-MAD (68 atoms): 116 s on 16 vCPUs (AMD EPYC).", "a search for a step's saddles with the learned potential PET-MAD (68 atoms): 234 s on 16 vCPUs (Intel Xeon).", "rev-vdW-DF2 search for a saddle and its ends in our DFT code, with the learned potential PET-MAD choosing the steps (68 atoms): 389 s on 16 vCPUs (AMD EPYC).", "rev-vdW-DF2 relaxation of a slab in our DFT code (66 atoms): 29 s on 16 vCPUs (AMD EPYC).", "rev-vdW-DF2 single point on a slab in our DFT code, with a search for lower electronic states, 3 runs (66 to 68 atoms): 15 to 618 s each on 16 vCPUs (AMD EPYC, Intel Xeon).", "r²SCAN+rVV10 single point on a slab in our DFT code, with a search for lower electronic states, 2 runs (66 to 68 atoms): 109 to 230 s each on 16 vCPUs (AMD EPYC, Intel Xeon).", "optB88-vdW single point on a slab in our DFT code, with a search for lower electronic states, 2 runs (66 to 68 atoms): 31 to 70 s each on 16 vCPUs (AMD EPYC).", "RPBE single point on a slab in our DFT code, with a search for lower electronic states, 2 runs (66 to 68 atoms): 29 to 56 s each on 16 vCPUs (AMD EPYC).", "searches for saddles and their ends with a learned potential, and not DFT (68 atoms): 12 s on one shared H100.", "rev-vdW-DF2 force constants of an adsorbate by finite differences in our DFT code (68 atoms): 196 s on 16 vCPUs (AMD EPYC)."]}